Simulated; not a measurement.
{"formula": "HgPu2O2", "space_group": "I4/mmm", "property": "magnetic ground state among collinear orders", "method": {"name": "r²SCAN", "program": "dft", "known_error": "On compounds of Ce, Yb and the actinides in our tests, it told rightly whether a magnet has a net moment or is an antiferromagnet in 29 of 41, and gave moments to 30 of 43 that have no magnetic order."}, "notes": ["The moments are spins alone, and a site's is that within a sphere whose radius is about 0.4 of its atom's shortest bond.", "The values with spin–orbit coupling rest on a further run, with no atom moved and the spins started along c. All the others leave it out. A small change in an actinide's spin doesn't show that the coupling matters little.", "A partly filled 5f shell has several states in r²SCAN, and a calculation can end in one that is up to 0.1 eV per atom above the lowest, with another gap and another ranking of the magnetic orders. In our tests, r²SCAN's volumes for metals with moments on plutonium ran from 6% too small to 10% too large.", "The moments on plutonium are the spins alone, without the orbital moment, which opposes the spin and is usually as large or larger. The real moments on plutonium, and their order, may be quite different, and in many such metals they vanish. With five 5f electrons plutonium's real moment is about 1 μB at most, and with six it is zero, so a larger spin here doesn't mean a larger real moment.", "DFT can miss strong correlation in the 5f bands of plutonium, so the real states at the Fermi level may be quite different.", "Without a U, r²SCAN can turn an insulating oxide or halide with moments into a metal.", "r²SCAN can give a metal moments that are too large, or that the real one lacks, and can choose the wrong order."], "caution": "Some of these results are doubtful; see the notes after them.", "values": {"magnetic_order": "antiferromagnetic", "kind_of_order_is_decided_in_this_method": true, "net_moment_μB_per_formula_unit": 0.0, "site_moments_μB": {"Pu": [4.36, -4.36], "O": [0.04, -0.04]}, "with_spin_orbit": {"sizes_of_spin_moments_μB": {"Pu": 4.14}}, "without_it_on_the_same_k_points": {"sizes_of_spin_moments_μB": {"Pu": 4.36}}, "list_of_orders_from_another_structure_or_filling": [{"order": "the ground state's order (spins opposed in half of the Pu–Pu pairs at 3.68 Å, half at 3.98 Å and none at 4.00 Å)", "energy_meV_per_magnetic_atom": -85}, {"order": "spins opposed in half of the Pu–Pu pairs at 3.68 Å, half at 3.98 Å and all at 4.00 Å", "energy_meV_per_magnetic_atom": -76}, {"order": "spins opposed in half of the Pu–Pu pairs at 3.68 Å, all at 3.98 Å and none at 4.00 Å", "energy_meV_per_magnetic_atom": -73}, {"order": "spins opposed in half of the Pu–Pu pairs at 3.68 Å, all at 3.98 Å and all at 4.00 Å", "energy_meV_per_magnetic_atom": -43}, {"order": "parallel spins", "energy_meV_per_magnetic_atom": 0}, {"order": "spins opposed in all of the Pu–Pu pairs at 3.68 Å, none at 3.98 Å and none at 4.00 Å", "energy_meV_per_magnetic_atom": 68}]}, "structure": {"cell": {"a": 4.005, "c": 12.431}, "sites": [["Hg", "2a", 0, 0, 0], ["Pu", "4e", 0, 0, 0.3448], ["O", "4d", 0, 0.5, 0.25]], "relaxed_in": "r²SCAN", "starting_structure": "a guess, made by putting other elements into another crystal's structure, and relaxing or resizing it with learned potentials"}, "ground_state": {"method": "r²SCAN", "program": "dft", "energy_above_hull_meV_per_atom": 5}, "notes_on_the_results": {"notes": ["By their coarse meshes of k-points, the list's energies can be several meV off.", "Spins are opposed in half of the Pu–Pu pairs at 3.68 Å and in none at 3.86 Å. The spins form (101) layers 1.2 to 2.6 Å apart, two up and two down.", "This is the lowest state found from 12 collinear starts. The list's distances and energies, per Pu, are from rougher runs with fewer k-points, on the structure to which parallel spins first relaxed. With the two compared states relaxed and with the full k-points, this state lies 7.7 meV per Pu below parallel spins. The list leaves out further states, from +1.2 up.", "Parallel spins gain 88 meV per Pu on leaving the crystal's symmetry, under which the electrons share a degenerate level's orbitals equally. That comes from filling some of those orbitals rather than others, together with the distortion, and mostly from the filling if the atoms hardly move. The comparison of the orders allows for it.", "Spin–orbit coupling, which the search of orders leaves out, splits an f shell's levels by itself, so the real crystal may gain nothing by distorting.", "In its magnetic order, a distortion strains the crystal by up to 0.4%, which is averaged out in the structure that is given.", "The list is from before parallel spins gained 88 meV per Pu, so its differences hold much of that gain, and aren't couplings of the spins."]}}